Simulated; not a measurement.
{"formula": "Y4Sn2Ge", "space_group": "C2/m", "property": "Mössbauer parameters", "of": {"nucleus": "119Sn"}, "method": {"name": "r²SCAN", "program": "dft", "known_error": "In our tests its isomer shifts missed 27 measured ones by 0.12 mm/s on average, and its splittings were typically a quarter off, and too large for tin(II)."}, "notes": ["The parameters are for atoms at rest. Velocities are for the γ ray of 23.87 keV. The splitting has the sign of eQVzz, for the excited level's tabulated quadrupole moment Q of −132 mb (Stone, IAEA, INDC(NDS)-0833, 2021).", "The hyperfine field rests on the calculated magnetic order, leaves out its orbital and dipolar parts, and isn't given as a value. At Sb in Pd₂MnSb it was 15% too large (Phys. Rev. C 13, OSTI 7362589).", "The isomer shift is against CaSnO₃ or SnO₂, from the density at the nucleus by a straight line that is fitted to the measured shifts of 27 sites. How well it ranks similar crystals hasn't been tested.", "Spin–orbit coupling is left out, which can move the gradients at and beside Sn. In our tests it moved some heavy elements' by next to nothing, and Bi's in Bi₂Se₃ by over half.", "The gradients are those of the magnetic state, whose order, uneven filling of the orbitals or slight distortion can give a site a gradient or an asymmetry that the structure's symmetry forbids."], "caution": "The crystal's structure or ground state is in some doubt; see the notes after the results.", "values": {"sites": {"Sn": {"isomer_shift_mm_per_s": 1.84, "quadrupole_splitting_mm_per_s": -1.63, "Vzz_1e21_V_per_m2": 19.0, "asymmetry": 0.46, "Vzz_axis": "towards a neighbouring Sn", "contact_hyperfine_field_T": null}}}, "structure": {"cell": {"a": 11.536, "b": 4.563, "c": 8.657, "beta": 121.57}, "sites": [["Y", "4i", 0.0842, 0, 0.3718], ["Y", "4i", 0.3242, 0, 0.924], ["Sn", "4i", 0.3579, 0, 0.3364], ["Ge", "2a", 0, 0, 0]], "relaxed_in": "r²SCAN", "starting_structure": "a calculated one from the Alexandria database"}, "ground_state": {"method": "r²SCAN", "program": "dft", "energy_above_hull_meV_per_atom": 94, "magnetic_order": "ferromagnetic", "kind_of_order_is_decided_in_this_method": false}, "notes_on_the_results": {"notes": ["At Sn the calculation gives a contact hyperfine field of −6.2 T, counted as positive along the crystal's net spin moment.", "By Löwdin's projections, Sn's valence shell holds 1.36 s and 3.22 p electrons, of which the p orbital along the axis of Vzz holds 0.87 electrons, and the two across it 1.18 each on average. These counts move charge from anions to cations, so they compare only between sites with like neighbours, and to about 0.03 electron. In our tests such counts followed large changes of a gradient, but not always those of about 10%. In a few test crystals an s electron was worth about +3.6 mm/s of shift, and a p electron −0.4.", "The remaining notes are on the crystal's structure and ground state.", "DFT often gives a metal weak moments that the real one lacks, so this one's may not be real."]}, "run_times": {"this_property": ["r²SCAN single point with electric field gradients, 2 runs (7 atoms, spin-polarised): 2.3 min (945 k-points) and 4.0 min (2,160 k-points) on 16 vCPUs (Intel Xeon).", "r²SCAN single point (7 atoms, 450 k-points, spin-polarised): 36 s on 16 vCPUs (AMD EPYC).", "Together these used 1.8 vCPU-hours."]}}